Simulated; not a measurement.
{"formula": "MgSnAs2", "space_group": "I-42d", "property": "second-order optical susceptibility", "method": {"name": "r²SCAN perturbation theory to third order, for the electrons at low frequency with the ions held, on the structure from r²SCAN+rVV10", "program": "The DFT code, with our own scripts for the figures over directions", "known_error": "In our tests on CdTe, ZnGeP₂, GaAs and ZnO, whose gaps in r²SCAN are under 1.5 eV, the largest entries were 1.2, 1.2, 1.35 and 3.2 times those measured with infrared light (ZnO's by Zu et al., arXiv:2304.14532), and a smaller entry was far rougher."}, "notes": ["The response has local fields but no excitons, and keeps r²SCAN's own gap, which is about 1.0 eV on its k-mesh, though a mesh can miss the band edges.", "d is half of χ⁽²⁾, in Voigt's notation with x, y and z along a, b and c. Symmetry, and Kleinman's at low frequency, gives the entries that aren't listed, and all change sign in the inverted crystal.", "A powder's d is Kurtz and Perry's root mean square over orientations, which ignores phase matching. The largest d is a size, without its sign.", "Miller's ratio is the powder's d over the cube of the mean linear susceptibility.", "A direction in square brackets is a lattice vector's.", "The values leave out spin–orbit coupling."], "caution": "Some of these results are doubtful; see the notes after them.", "structure": {"cell": {"a": 6.074, "c": 11.864}, "sites": [["Mg", "4a", 0, 0, 0], ["Sn", "4b", 0, 0, 0.5], ["As", "8d", 0.2498, 0.25, 0.125]], "relaxed_in": "r²SCAN+rVV10", "starting_structure": "a calculated one from the Materials Project"}, "values": {"powder_d_pm_per_V": 91.7, "largest_d_with_pump_and_harmonic_polarised_alike_pm_per_V": 125, "light_polarised_for_that_d": "along [221]", "d_pm_per_V": {"d14": 109}, "refractive_indices_for_light_polarised": {"across c": 3.069, "along c": 3.188}, "miller_ratio_pm_per_V": 0.141}, "ground_state": {"method": "r²SCAN+rVV10", "program": "dft", "energy_above_hull_meV_per_atom": 0, "magnetic_order": "none"}, "notes_on_the_results": {"notes": ["The k-points, the basis and the real-space grids leave an error of up to about 7% of the largest entry of χ⁽²⁾. That is the program's own bound, whose part from the k-points was 2 to 25 times the true error in our tests.", "The remaining notes are on the crystal's structure and ground state.", "At its size, the gap in r²SCAN+rVV10 is typically 20 to 40% too narrow, by our tests, and can be under half the real one."]}, "run_times": {"this_property": ["r²SCAN DFPT Raman tensors and χ⁽²⁾ with their ground state (8 atoms, 4×4×4 k-mesh, 640-point k-mesh for the field's response in a reduced basis): 29 min on 16 vCPUs (AMD EPYC)."]}}